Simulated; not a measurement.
{"formula": "Cu[B(OH)4]Cl", "space_group": "P4/n", "property": "band gap", "method": {"name": "HSE06, without phonons or spin–orbit coupling", "program": "dft", "known_error": "In our tests on nine magnetic oxides of copper, HSE06's gap was always wider than the measured one, by 1.4 eV on average."}, "notes": ["Whether the gap is direct is judged in the zone of the magnetic cell, which is twice as large as the crystal's primitive cell and folds its bands.", "Excitations within a partly filled d shell can absorb light far below this gap.", "The remaining notes are on the crystal's structure and ground state.", "r²SCAN can choose the wrong magnetic order, or give one to a crystal that really has none."], "values": {"band_gap_eV": 4.03, "gap_type": "indirect, but nearly direct", "least_direct_gap_eV": 4.05, "sizes_of_the_largest_moments_within_atomic_spheres_μB": {"Cu": 0.8}}, "structure": {"origin_choice": 2, "cell": {"a": 6.131, "c": 5.672}, "sites": [["Cu", "2c", 0.25, 0.25, 0.1275], ["H", "8g", 0.0651, 0.5941, 0.245], ["B", "2a", 0.25, 0.75, 0], ["O", "8g", 0.0632, 0.8056, 0.8496], ["Cl", "2c", 0.25, 0.25, 0.6426]], "relaxed_in": "r²SCAN", "starting_structure": "a measured one from the Crystallography Open Database"}, "ground_state": {"method": "r²SCAN", "program": "dft", "energy_above_hull_meV_per_atom": 3, "band_gap_eV": 1.48, "magnetic_order": "antiferromagnetic"}, "run_times": {"this_property": ["HSE06 single point with band energies (44 atoms, 16 k-points, bands at 2 k-points, spin-polarised): 77 s on 16 vCPUs (Intel Xeon)."]}}